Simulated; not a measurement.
{"formula": "Au3Sn2Bi3", "space_group": "Cmcm", "property": "Bader charges", "method": {"name": "r²SCAN+rVV10, with Bader's analysis of the density", "program": "our DFT code", "known_error": "In our tests on over 100 crystals, our DFT code's and VASP's mean charges of an element differed by 0.01 e in the median, and by about 0.3 e at most, in perchlorates, where our DFT code's match a calculation with all the electrons."}, "notes": ["Sites are numbered by element in the order of the structure's list, and are given only where an element's atoms differ by 0.05 e or more.", "A Bader charge is not an oxidation state: in a salt it's usually smaller, and in an alloy it also counts how the atoms share the space.", "Our own script averages the atoms' charges, and gives any maximum of the density on a bond between two like atoms of a non-metal or metalloid to those atoms.", "Electrons between the atoms, as in an electride, count as an atom's unless the density has a maximum there.", "The values leave out spin–orbit coupling."], "structure": {"cell": {"a": 4.159, "b": 12.797, "c": 15.029}, "sites": [["Au", "4c", 0, 0.1624, 0.25], ["Au", "8f", 0, 0.1031, 0.5372], ["Sn", "8f", 0, 0.2672, 0.0913], ["Bi", "4c", 0, 0.9228, 0.25], ["Bi", "8f", 0, 0.45, 0.6178]], "relaxed_in": "r²SCAN+rVV10", "starting_structure": "a calculated one from the Alexandria database"}, "values": {"mean_charges_e": {"Au": -0.76, "Sn": 0.63, "Bi": 0.34}, "charges_of_unlike_sites_e": {"Au1": -0.7, "Au2": -0.79, "Bi1": 0.23, "Bi2": 0.39}, "mean_basin_volumes_Å3": {"Au": 24.8, "Sn": 22.1, "Bi": 27.1}}, "ground_state": {"method": "r²SCAN+rVV10", "program": "our DFT code", "energy_above_hull_meV_per_atom": 85, "magnetic_order": "none"}, "run_times": {"this_property": ["Our DFT code, r²SCAN+rVV10 single point with Bader charges (16 atoms, 240 k-points): 33 s on 16 vCPUs (Intel Xeon)."]}}